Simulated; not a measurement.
{"formula": "K4NaPu3O12", "space_group": "C2/m", "property": "magnetic ground state among collinear orders", "method": {"name": "r²SCAN+U (U = 1 eV on Pu)", "program": "dft", "known_error": "Our tests don't give its error for the magnetic order of a compound of Np or Pu, and it can choose the wrong order, or give one to a crystal that really has none."}, "notes": ["The moments are spins alone, and a site's is that within a sphere whose radius is about 0.4 of its atom's shortest bond.", "A label such as Pu2 counts that element's sites, in the structure's order.", "The values with spin–orbit coupling rest on a further run, with no atom moved and the spins started along c. All the others leave it out. A small change in an actinide's spin doesn't show that the coupling matters little.", "The moments on plutonium are the spins alone, without the orbital moment, which opposes the spin and is usually as large or larger. The real moments on plutonium, and their order, may be quite different, or they may vanish.", "With spin–orbit coupling a gap in r²SCAN+U is usually too narrow, so it needn't be nearer the real one than the gap without.", "With a U, an order of the f orbitals can distort a crystal far more than it really does."], "caution": "Some of these results are doubtful; see the notes after them.", "structure": {"cell": {"a": 8.533, "b": 12.061, "c": 7.379, "beta": 125.12}, "sites": [["K", "2a", 0, 0, 0], ["K", "2b", 0, 0.5, 0], ["K", "4f", 0.25, 0.25, 0.5], ["Na", "2c", 0, 0, 0.5], ["Pu", "2d", 0, 0.5, 0.5], ["Pu", "4e", 0.25, 0.25, 0], ["O", "4g", 0, 0.257, 0], ["O", "4i", 0.2884, 0, 0.514], ["O", "8j", 0.1288, 0.3791, 0.7412], ["O", "8j", 0.1328, 0.1418, 0.7832]], "relaxed_in": "r²SCAN+U (U = 1 eV on Pu)", "starting_structure": "a calculated one from the Alexandria database"}, "values": {"magnetic_order": "ferrimagnetic", "kind_of_order_is_decided_in_this_method": true, "net_moment_μB_per_formula_unit": 3.0, "magnetisation_T": 0.11, "site_moments_μB": {"Pu2": 1.83, "Pu1": -1.07, "O3": 0.04, "O1": -0.08, "O4": -0.11, "O2": 0.05}, "with_spin_orbit": {"sizes_of_spin_moments_μB": {"Pu": {"from": 0.99, "to": 1.65}}, "net_spin_moment_μB_per_formula_unit": 2.74}, "without_it_on_the_same_k_points": {"sizes_of_spin_moments_μB": {"Pu": {"from": 1.07, "to": 1.83}}, "net_spin_moment_μB_per_formula_unit": 3.0}, "list_of_orders": [{"order": "the ground state's order (spins opposed in none of the Pu2–Pu2 pairs at 4.27 Å, all of the Pu1–Pu2 pairs at 4.27 Å and none of the Pu2–Pu2 pairs at 7.39 Å)", "energy_meV_per_magnetic_atom": -4.7}, {"order": "spins opposed in none of the Pu2–Pu2 pairs at 4.27 Å, half of the Pu1–Pu2 pairs at 4.27 Å and 1/3 of the Pu2–Pu2 pairs at 7.39 Å", "energy_meV_per_magnetic_atom": -2.6}, {"order": "spins opposed in none of the Pu2–Pu2 pairs at 4.27 Å, half of the Pu1–Pu2 pairs at 4.27 Å and 2/3 of the Pu2–Pu2 pairs at 7.39 Å", "energy_meV_per_magnetic_atom": -2.5}, {"order": "spins opposed in all of the Pu2–Pu2 pairs at 4.27 Å, all of the Pu1–Pu2 pairs at 4.27 Å and all of the Pu2–Pu2 pairs at 7.39 Å", "energy_meV_per_magnetic_atom": -0.5}, {"order": "parallel spins", "energy_meV_per_magnetic_atom": 0}]}, "ground_state": {"method": "r²SCAN+U", "program": "dft", "energy_above_hull_meV_per_atom": 0}, "notes_on_the_results": {"notes": ["By their coarse meshes of k-points, the list's energies can be several meV off.", "The crystal's relaxation began in space group Im-3m with 20 atoms in the primitive cell, and didn't keep that symmetry.", "Spins are opposed in all of the Pu1–Pu2 pairs at 4.27 Å and in none of the Pu2–Pu2 pairs at 4.27 Å. The pairs that O bridges at over 140° are Pu–O–Pu at 4.27 Å (175 to 176°), 2/3 opposed.", "This is the lowest state found from 11 collinear starts. The list's distances and energies, per Pu, are from rougher runs with fewer k-points, on the structure relaxed from parallel spins. With the two compared states relaxed and with the full k-points, this state lies 4.8 meV per Pu below parallel spins. The list leaves out further states, from −2.2 up.", "The electrons with a U may settle in several states, and this is the lowest that a search found in this cell. The orbitals with a U have less symmetry than the starting structure, and the atoms were free to follow. A run that starts from free atoms' orbitals, with high parallel spins, ends instead in a metal. That lies 6 meV per atom above the lowest state that a search of the orbitals finds, with both on a starting guess that a learned potential had relaxed and DFT hadn't."]}}